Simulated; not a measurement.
{"material": "bilayer As", "family": "bilayers of layered halides, oxides and other crystals", "design": {"layer": "As"}, "joint": "bilayer As", "method": "Two layers in vacuum, at 0 K, with their atoms and lattice relaxed in r²SCAN+rVV10 (PAW, 500 eV, and 700 eV for the lattice). They are also pressed up to 1.2 Å closer and relaxed again, and the lower minimum is kept. Stiffnesses are those between the layers' centres of mass, with each plane of atoms free to move as a whole, and that for shear is the mean of two directions. The parted layers keep the joint's lattice. Where a crystal has two unlike gaps that alternate, only one is calculated. Band gaps are found on a k-mesh, where any spin–orbit shift is r²SCAN's, and any shift to HSE06 is interpolated from a mesh that may be coarser. Energies and forces have no spin–orbit coupling or dipole correction. No other stacking, magnetic order or charge-density wave is sought.", "check_against_measurements": {"summary": "The gap was compared with those of 43 bulk crystals (Crystallography Open Database), 36 of them with halogens outermost. On the 40 that gave a value it was 0.02 Å too wide on average, and 0.11 Å off in a change between two of them, against 1.0 Å for predicting none. Only three had gaps under 2 Å, which came out about 0.16 Å too narrow, and without them the error is 0.09 Å against 0.46. All but one had at most 8 atoms in a layer's cell, as only half of the list does. The comparison leaves out hydroxides, which are unchecked, and five layers with pnictogens outermost that had been compared earlier, one of which was 1.1 Å wider than its bulk crystal. The stiffnesses were compared with 13 crystals' each, nearly all from a bulk crystal's elastic constants or vibrations, which needn't be a bilayer's. A change in the shear stiffness was off by a factor of 2.3, against 2.7 for predicting none, and one in the normal stiffness by a factor of 2.6, which is no better than predicting none. Without that same pnictogen the factors are 1.5 and 1.9. The work of separation is unchecked.", "properties": {"gap between the layers": {"bar": "met", "least_change_taken_as_resolved": "0.35 Å"}}, "failed": {"normal stiffness": "an error in a change of 0.96 in the logarithm, against a bar of 0.25 and 0.88 for predicting no change"}}, "start": "The layers began as they lie in a measured crystal, of space group 166 (the Crystallography Open Database's entry 9009652; Schiferl and Barrett, Journal of Applied Crystallography, 1969). Their gap began at 2.24 Å. Once relaxed, they were pressed 1.2 Å closer and relaxed again, which led to the same energy, within 0.002 J/m².", "spins": "The calculation has no spin polarisation.", "k_mesh": [17, 17], "values": {"normal_stiffness_GPa_per_nm": 24.8, "breathing_mode_per_cm": 24.9, "breathing_mode_share_of_rigid_motion": 1.0, "shear_stiffness_GPa_per_nm": 10.1, "shear_modes_per_cm": [15.9, 15.9], "gap_between_outermost_nuclei_angstrom": 3.366, "nearest_atoms": "As–As", "nearest_distance_angstrom": 3.95, "work_of_separation_J_per_m2": 0.211, "rigid_pull_angstrom_and_J_per_m2": [[-0.3595, 0.019], [-0.1795, 0.0044], [0.0005, 0.0], [0.1805, 0.0037], [0.3605, 0.0132], [0.5405, 0.0264], [0.7205, 0.0416], [0.9005, 0.0575], [1.0805, 0.0732]], "one_layer_as_it_lies_in_the_joint": {"method": "HSE06 plus r²SCAN's spin–orbit shift", "band_gap_eV": 2.19}, "bilayer": {"method": "HSE06 plus r²SCAN's spin–orbit shift", "band_gap_eV": 1.6}}, "structure_before_relaxing": {"lattice_angstrom": [[3.76, 0.0, 0.0], [-1.88, 3.2563, 0.0], [0.0, 0.0, 19.44]], "symbols": ["As", "As", "As", "As"], "positions_angstrom": [[0.0, 0.0, 8.6], [1.88, 1.085, 7.325], [1.88, 1.085, 12.115], [0.0, 2.171, 10.84]], "layer": [0, 0, 1, 1]}, "structure": {"lattice_angstrom": [[3.5738, 0.0, 0.0], [-1.7869, 3.095, 0.0], [0.0, 0.0, 21.6]], "symbols": ["As", "As", "As", "As"], "positions_angstrom": [[0.0, 0.0, 9.117], [1.787, 1.032, 7.748], [1.787, 1.032, 13.851], [0.0, 2.063, 12.483]], "layer": [0, 0, 1, 1]}, "run_times": ["r²SCAN+rVV10 relaxation of the lattice in the DFT code, 2 runs (4 atoms): 46 to 52 s each on 4 vCPUs (AMD EPYC).", "r²SCAN+rVV10 relaxation, 3 runs (2 to 4 atoms): 5 s each on 4 vCPUs (AMD EPYC).", "r²SCAN+rVV10 single points, 6 runs (4 atoms): 14 to 105 s each on 4 vCPUs (AMD EPYC).", "r²SCAN+rVV10 band edges, 4 runs (2 to 4 atoms): 2 to 4 s each on 16 vCPUs (AMD EPYC, Intel Xeon).", "r²SCAN spin–orbit band edges, 2 runs (2 to 4 atoms): 4 to 25 s each on 16 vCPUs (AMD EPYC, Intel Xeon).", "HSE06 band edges, 2 runs (2 to 4 atoms): 9 to 10 s each on 16 vCPUs (AMD EPYC)."]}